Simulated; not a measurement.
{"property": "hyperfine couplings of a paramagnetic defect, as ESR and ENDOR would see them", "host": "monoclinic HfO₂", "formula": "HfO2", "defect": "N on a site of O next to Zr on a site of Hf", "symbol": "N_O–Zr_Hf", "charge": 2, "spin_S": "1/2", "lies_on": "site 2 of O's 2 kinds (3 Hf at a mean 2.08 Å in the crystal)", "method": "Every coupling is calculated by DFT, and not measured, in the plane-wave PAW program VASP 6.6.1 (a patched build), with the tensors as in Szász, Hornos, Marsman and Gali (Phys. Rev. B 88, 075202). Each is under its method's name: the screened hybrid HSE06; DD-PBE0, an unscreened hybrid with a share of 1/ε∞ = 0.22 of exact exchange (with ε∞ from r²SCAN in our DFT code); the meta-GGA r²SCAN; or the GGA PBEsol. With less exact exchange a trapped carrier tends to spread further. The cell has 144 sites, on r²SCAN's lattice from our DFT code, with the Γ point alone, a cutoff of 400 eV and the PAW files Hf_sv, N, O and Zr_sv_GW. The starting structure and the spin came from an earlier search over sites, shapes and spins, in r²SCAN and HSE06 in our DFT code. HSE06 relaxed it at that spin, aiming at forces under 0.05 eV/Å. Each method was then made self-consistent at that one structure and spin, from HSE06's orbitals. The contact term includes VASP's perturbative term for the core's polarisation at N and O, which VASP finds with a GGA's potential in every method. It leaves out the frozen core's polarisation at Hf and Zr. No quadrupole coupling is given for Hf, as the field gradient there depends too much on the PAW file or on spin–orbit coupling. The calculation is scalar-relativistic, with no spin–orbit coupling, and so has no g shift and no orbital term. It has no vibrations either. Nuclear spins, moments and abundances are from EasySpin's table, after Stone (IAEA INDC(NDS)-0658 and 0650).", "lab_check": "For nuclei other than transition-metal guests' own, the method passed its check against 73 measured couplings of 45 centres: HSE06's median error in a coupling's size was 7%, with 65 within 30%. DD-PBE0's was 7%, r²SCAN's 10% and PBEsol's 19%. HSE06's median error in 16 measured quadrupole couplings' sizes was 8%, and 58 of 71 centres had the point group of their source's model. Signs weren't checked, and many of the measured values were read from abstracts or from others' tables. Another 8 measured centres have no finished calculation.", "known_error": "In tests in HSE06 on a few centres, the largest coupling of the atom with the most spin changed by up to 7% in a cell twice as large (5 centres, in SiC, AlN, Si₃N₄ and HfO₂), by up to 3% with a higher cutoff and finer grids (9 centres), and by under 1% when relaxed further (10). In the first two of those tests, weaker couplings changed by up to 11% and 6%. All of those were at the Γ point. For five more centres in smaller cells of InGaZnO₄, In₂O₃ and ZnO, three of them at a mean-value point, the higher cutoff and finer grids changed none by over 4%. In narrower gaps the spin reaches further, and the errors are larger: for Se⁺ in Si, in PBEsol, 512 sites on a mesh changed the nearest Si's coupling by about 20%, and a weaker one by over a factor of two. Each PAW file was tested on a few small radicals or free ions, against all-electron X2C in PySCF in the same functional, with the coupling's operator by our own code. Each isotope below has VASP's error in a for the worst test with s-like spin, and for the worst with pure p or d spin, whose a comes from polarisation alone, where there was such a test. Those errors are percentages of the all-electron HSE06 value, and a positive one lies on the side away from zero. With p or d spin, much of r²SCAN's and PBEsol's difference from HSE06 in a is this error in the core's treatment, so b and the atoms' spins compare the functionals more fairly. The field gradients weren't tested in that way. Quadrupole couplings of B, Zn, Ga, Ge and In may be somewhat off. Searching 61 defects again, with three times the random moves, found a lower state at 7 of their 183 stable charges (4%).", "definitions": "Couplings are for H = S·A·I, with the state's whole spin S, and include the sign of the isotope's magnetic moment. The isotropic part a is the contact term. The axial part b is half of the dipolar principal value of largest size, so an axial tensor has a + 2b along its axis and a − b across it. At g = 2, 28.0 MHz splits a line by 1 mT. Vzz is the electric field gradient's principal value of largest size, and η is |Vxx − Vyy|/|Vzz|. In the methods other than HSE06, b and Vzz are from the principal values whose axes lie nearest to HSE06's. An atom's spin is the net spin, in electrons, of all the space that is nearer to it than to any other atom, so a vacancy's is shared among its neighbours. The parts by angular momentum are those within its PAW sphere, which misses much of a diffuse orbital and can take in some of a neighbour's. Places are in Å from the defect's middle. They and the axes are in the Cartesian frame of the primitive cell below. A small v is a vacancy.", "notes": ["A small a of Zr is rough, and wasn't used in finding the point group. The couplings were calculated with VASP's fine grid doubled. "], "structure_in_HSE06": {"in_words": "One N lies 0.90 Å from a 3-fold site of O, with 1 O at 1.38 Å, 1 Zr at 2.15 Å and 1 Hf at 2.24 Å. One Zr lies on a 7-fold site of Hf, with 6 O at 2.04 to 2.28 Å and 1 N at 2.15 Å. Those two atoms are 2.15 Å apart.", "atoms_as_element_x_y_z_spin": ["N 0.67 -0.84 0.11 0.78", "Zr -0.67 0.84 -0.11 -0.01", "O 0.50 -0.40 1.41 0.12", "O -1.25 2.19 -1.52 0.00", "O 1.17 1.73 0.21 0.03", "O -1.63 2.21 1.15 0.00", "O -2.05 -0.45 0.95 0.00", "O -1.51 -0.39 -1.71 0.00", "Hf 2.50 -2.00 -0.43 0.00", "O 3.11 -0.47 0.90 0.01", "O 1.22 -3.47 0.21 0.03"]}, "spin_on_all_atoms_by_element": {"HSE06": {"Hf": 0.01, "N": 0.78, "O": 0.21, "Zr": -0.01}, "DD-PBE0": {"Hf": 0.01, "N": 0.77, "O": 0.22, "Zr": -0.01}, "r²SCAN": {"Hf": 0.01, "N": 0.76, "O": 0.23, "Zr": -0.01}, "PBEsol": {"Hf": 0.02, "N": 0.7, "O": 0.28, "Zr": 0.0}}, "isotopes": {"¹⁴N": {"I": "1", "γ/2π_MHz/T": 3.078, "Q_barn": 0.02044, "natural_abundance_percent": 99.632, "tests_on_radicals": {"with s-like spin": {"all_electron_a_in_HSE06_MHz": 127, "VASP's_error_percent": {"HSE06": 2, "r²SCAN": 13, "PBEsol": 5}}, "with pure p spin": {"all_electron_a_in_HSE06_MHz": 26.2, "VASP's_error_percent": {"HSE06": 6, "r²SCAN": 67, "PBEsol": 22}}, "VASP's_error_in_b_in_HSE06_percent": 3}}, "⁹¹Zr": {"I": "5/2", "γ/2π_MHz/T": -3.975, "Q_barn": -0.176, "natural_abundance_percent": 11.22, "tests_on_radicals": {"with pure d spin": {"all_electron_a_in_HSE06_MHz": 241, "VASP's_error_percent": {"HSE06": 16, "r²SCAN": 58}}, "with s-like spin": {"all_electron_a_in_HSE06_MHz": -255, "VASP's_error_percent": {"HSE06": -12, "r²SCAN": -9, "PBEsol": -10}}, "VASP's_error_in_b_in_HSE06_percent": 0}}, "¹⁷O": {"I": "5/2", "γ/2π_MHz/T": -5.774, "Q_barn": -0.0256, "natural_abundance_percent": 0.038, "tests_on_radicals": {"with s-like spin": {"all_electron_a_in_HSE06_MHz": -275, "VASP's_error_percent": {"HSE06": 3, "r²SCAN": 15, "PBEsol": 6}}, "with pure p spin": {"all_electron_a_in_HSE06_MHz": -58.8, "VASP's_error_percent": {"HSE06": 5, "r²SCAN": 69, "PBEsol": 19}}, "VASP's_error_in_b_in_HSE06_percent": 2}}, "¹⁷⁷Hf": {"I": "7/2", "γ/2π_MHz/T": 1.728, "Q_barn": 3.37, "natural_abundance_percent": 18.6, "tests_on_radicals": {"with pure d spin": "none", "with s-like spin": {"all_electron_a_in_HSE06_MHz": 511, "VASP's_error_percent": {"HSE06": 10, "r²SCAN": 10, "PBEsol": 12}}, "VASP's_error_in_b_in_HSE06_percent": -7}}}, "about_the_shells": "No symmetry was imposed on the runs. The approximate point group has those of the crystal's operations that keep the nearby atoms within 0.07 Å (0.2 Å in a flexible network, if its bonds match), and the main spins and their couplings within 15%, in HSE06 or on a mesh if one was run. Spins and tensors are averaged over it, since the supercell and its k-point often have less symmetry than the defect. Where they split like nuclei by more than that, the group found is too low. A shell is the nuclei of one element that lie about as far from the defect's middle and whose principal values match within about 5% of the largest, by symmetry or by chance. Its values are their mean, and its place, neighbours and axis are those of one of them. Only the defect's own atoms, those with the most spin and the most strongly coupled are given, and none that lies nearly as close to the defect's image in the next cell. The values are for one frozen structure, whose spin can be gathered on fewer atoms than ESR finds. A real centre that hops or tunnels between like distortions shows their average, and one on another of the host's sites may differ.", "approximate_point_group": "C1", "shells": [{"nucleus": "¹⁴N", "count": 1, "role": "the defect's own and the one with the most spin in HSE06", "place_Å": "0.67 -0.84 0.11", "neighbours": "1 O at 1.38 Å, 1 Zr at 2.15 Å and 1 Hf at 2.24 Å", "spin_on_each_atom": {"HSE06": 0.78, "DD-PBE0": 0.773, "r²SCAN": 0.763, "PBEsol": 0.698}, "spin_in_its_sphere_in_HSE06": {"s": 0.022, "p": 0.522}, "isotropic_a_MHz": {"HSE06": 34.1, "DD-PBE0": 32.4, "r²SCAN": 58.8, "PBEsol": 22.3}, "core's_part_of_a_in_HSE06_MHz": -40.1, "axial_b_MHz": {"HSE06": 40.1, "DD-PBE0": 39.9, "r²SCAN": 40.3, "PBEsol": 35.5}, "principal_values_in_HSE06_MHz": [114, -7.4, -4.69], "axis_of_b_in_HSE06": "0.62 0.77 -0.14", "quadrupole_coupling_eQVzz/h_MHz": {"HSE06": -6.93, "DD-PBE0": -6.91, "r²SCAN": -6.92, "PBEsol": -6.41}, "η_in_HSE06": 0.52}, {"nucleus": "⁹¹Zr", "count": 1, "role": "the defect's own", "place_Å": "-0.67 0.84 -0.11", "from_the_nearest_atom_with_the_most_spin_Å": 2.15, "neighbours": "6 O at 2.04 to 2.28 Å and 1 N at 2.15 Å", "spin_on_each_atom": {"HSE06": -0.006, "DD-PBE0": -0.006, "r²SCAN": -0.008, "PBEsol": -0.004}, "spin_in_its_sphere_in_HSE06": {"s": -0.002, "d": -0.008}, "isotropic_a_MHz": {"HSE06": 4.13, "DD-PBE0": 3.7, "r²SCAN": 4.69, "PBEsol": 2.53}, "axial_b_MHz": {"HSE06": -1.02, "DD-PBE0": -1.03, "r²SCAN": -1.02, "PBEsol": -1.12}, "principal_values_in_HSE06_MHz": [5.6, 4.71, 2.08], "axis_of_b_in_HSE06": "0.86 0.02 -0.51", "quadrupole_coupling_eQVzz/h_MHz": {"HSE06": 44.7, "DD-PBE0": 44.7, "r²SCAN": 44.6, "PBEsol": 44.1}, "η_in_HSE06": 0.7}, {"nucleus": "¹⁷O", "count": 1, "place_Å": "0.50 -0.40 1.41", "from_the_nearest_atom_with_the_most_spin_Å": 1.38, "neighbours": "1 N at 1.38 Å, 2 Hf at 2.26 to 2.28 Å and 1 Zr at 2.28 Å", "spin_on_each_atom": {"HSE06": 0.119, "DD-PBE0": 0.12, "r²SCAN": 0.121, "PBEsol": 0.134}, "spin_in_its_sphere_in_HSE06": {"s": 0.002, "p": 0.086}, "isotropic_a_MHz": {"HSE06": -13.4, "DD-PBE0": -12.6, "r²SCAN": -24.2, "PBEsol": -6.93}, "core's_part_of_a_in_HSE06_MHz": 16.1, "axial_b_MHz": {"HSE06": -22.1, "DD-PBE0": -22.3, "r²SCAN": -21.5, "PBEsol": -23.1}, "principal_values_in_HSE06_MHz": [-57.6, 10.6, 6.83], "axis_of_b_in_HSE06": "0.58 0.80 -0.15", "quadrupole_coupling_eQVzz/h_MHz": {"HSE06": -11.6, "DD-PBE0": -11.6, "r²SCAN": -11.6, "PBEsol": -10.7}, "η_in_HSE06": 0.49}, {"nucleus": "¹⁷⁷Hf", "count": 1, "place_Å": "2.04 1.12 2.08", "from_the_nearest_atom_with_the_most_spin_Å": 3.1, "neighbours": "7 O at 2.03 to 2.26 Å", "spin_on_each_atom": {"HSE06": 0.01, "DD-PBE0": 0.01, "r²SCAN": 0.011, "PBEsol": 0.012}, "spin_in_its_sphere_in_HSE06": {"s": 0.001, "p": 0.001, "d": 0.007}, "isotropic_a_MHz": {"HSE06": 25.2, "DD-PBE0": 25.5, "r²SCAN": 26.1, "PBEsol": 27.6}, "axial_b_MHz": {"HSE06": 2.63, "DD-PBE0": 2.69, "r²SCAN": 2.58, "PBEsol": 3.11}, "principal_values_in_HSE06_MHz": [30.5, 22.7, 22.4], "axis_of_b_in_HSE06": "0.67 0.69 0.26"}, {"nucleus": "¹⁷⁷Hf", "count": 1, "place_Å": "-1.04 -1.60 2.57", "from_the_nearest_atom_with_the_most_spin_Å": 3.09, "neighbours": "7 O at 2.06 to 2.28 Å", "spin_on_each_atom": {"HSE06": 0.005, "DD-PBE0": 0.006, "r²SCAN": 0.006, "PBEsol": 0.007}, "spin_in_its_sphere_in_HSE06": {"p": 0.001, "d": 0.004}, "isotropic_a_MHz": {"HSE06": 17.0, "DD-PBE0": 17.4, "r²SCAN": 18.2, "PBEsol": 19.6}, "axial_b_MHz": {"HSE06": 1.58, "DD-PBE0": 1.63, "r²SCAN": 1.54, "PBEsol": 1.95}, "principal_values_in_HSE06_MHz": [20.2, 15.5, 15.4], "axis_of_b_in_HSE06": "0.57 0.67 -0.47"}, {"nucleus": "¹⁷O", "count": 1, "place_Å": "1.22 -3.47 0.21", "from_the_nearest_atom_with_the_most_spin_Å": 2.69, "neighbours": "3 Hf at 2.05 to 2.11 Å", "spin_on_each_atom": {"HSE06": 0.028, "DD-PBE0": 0.028, "r²SCAN": 0.032, "PBEsol": 0.041}, "spin_in_its_sphere_in_HSE06": {"s": 0.001, "p": 0.024}, "isotropic_a_MHz": {"HSE06": -9.07, "DD-PBE0": -8.91, "r²SCAN": -10.9, "PBEsol": -8.18}, "core's_part_of_a_in_HSE06_MHz": 3.9, "axial_b_MHz": {"HSE06": -4.95, "DD-PBE0": -5.08, "r²SCAN": -5.74, "PBEsol": -6.67}, "principal_values_in_HSE06_MHz": [-19.0, -4.15, -4.08], "axis_of_b_in_HSE06": "-0.41 0.91 0.07", "quadrupole_coupling_eQVzz/h_MHz": {"HSE06": -0.94, "DD-PBE0": -0.91, "r²SCAN": -0.79, "PBEsol": -0.74}, "η_in_HSE06": 0.4}, {"nucleus": "¹⁷⁷Hf", "count": 1, "place_Å": "2.50 -2.00 -0.43", "from_the_nearest_atom_with_the_most_spin_Å": 2.24, "neighbours": "6 O at 2.05 to 2.23 Å and 1 N at 2.24 Å", "spin_on_each_atom": {"HSE06": -0.005, "DD-PBE0": -0.004, "r²SCAN": -0.006, "PBEsol": -0.003}, "spin_in_its_sphere_in_HSE06": {"d": -0.006}, "isotropic_a_MHz": {"HSE06": -14.9, "DD-PBE0": -14.5, "r²SCAN": -17.3, "PBEsol": -12.4}, "axial_b_MHz": {"HSE06": -0.79, "DD-PBE0": -0.77, "r²SCAN": -0.85, "PBEsol": -0.6}, "principal_values_in_HSE06_MHz": [-16.5, -14.5, -13.8], "axis_of_b_in_HSE06": "0.85 -0.22 -0.48"}, {"nucleus": "¹⁷O", "count": 1, "place_Å": "1.17 1.73 0.21", "from_the_nearest_atom_with_the_most_spin_Å": 2.62, "neighbours": "1 Zr at 2.07 Å and 2 Hf at 2.08 to 2.15 Å", "spin_on_each_atom": {"HSE06": 0.031, "DD-PBE0": 0.032, "r²SCAN": 0.035, "PBEsol": 0.044}, "spin_in_its_sphere_in_HSE06": {"s": 0.001, "p": 0.025}, "isotropic_a_MHz": {"HSE06": -5.05, "DD-PBE0": -4.86, "r²SCAN": -7.35, "PBEsol": -3.73}, "core's_part_of_a_in_HSE06_MHz": 4.15, "axial_b_MHz": {"HSE06": -5.16, "DD-PBE0": -5.27, "r²SCAN": -5.81, "PBEsol": -6.61}, "principal_values_in_HSE06_MHz": [-15.4, 0.33, -0.09], "axis_of_b_in_HSE06": "-0.30 0.81 0.51", "quadrupole_coupling_eQVzz/h_MHz": {"HSE06": 0.73, "DD-PBE0": 0.7, "r²SCAN": 0.59, "PBEsol": 0.57}, "η_in_HSE06": 0.78}], "agreement_between_methods": {"about": "Each is against HSE06. The overlap is 1 − Σ|s − s′|/Σ(|s| + |s′|) over all atoms, and is 1 where their spins are the same. The counts and the mean are over the shells above that have a principal value of 5 MHz or more in HSE06, and the mean is of the changes' sizes, in the principal value whose axis lies nearest to that of HSE06's largest. DD-PBE0 has nearly HSE06's share of exact exchange in this host, so their agreement is little test.", "DD-PBE0": {"overlap_of_the_atoms'_spins": 0.99, "shells_with_the_same_sign_of_a": "8 of 8", "same_strongest_shell": true, "mean_change_in_the_largest_principal_value_percent": 2}, "r²SCAN": {"overlap_of_the_atoms'_spins": 0.98, "shells_with_the_same_sign_of_a": "8 of 8", "same_strongest_shell": true, "mean_change_in_the_largest_principal_value_percent": 14}, "PBEsol": {"overlap_of_the_atoms'_spins": 0.92, "shells_with_the_same_sign_of_a": "8 of 8", "same_strongest_shell": true, "mean_change_in_the_largest_principal_value_percent": 16}}, "host_crystal": {"space_group": "P2_1/c", "primitive_cell_Å": ["5.1136 0.0000 -0.0068", "0.0000 5.1816 0.0000", "-0.8647 0.0000 5.2237"], "supercell_matrix": [[-1, 2, -1], [1, 2, 1], [2, -1, -1]], "nearest_image_Å": 12.4}, "run_times": ["a rough start in PBEsol or PBEsol+U, an HSE06 relaxation, and the couplings in HSE06 and then in the three other methods, in VASP (144 atoms): 14,586 s on 16 vCPUs (Intel Xeon)."]}